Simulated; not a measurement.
{"formula": "CuAl2O4", "space_group": "Fd-3m", "property": "a calculation that gave no result", "of": {"calculation": "magnetocrystalline anisotropy", "settings": {"functional": "r2SCAN", "self-consistent": false}}, "method": {"name": "magnetocrystalline anisotropy, for the crystal as relaxed in r²SCAN", "program": "dft"}, "notes": ["The remaining notes are on the crystal's structure and ground state.", "A real form can lie above another if it is made at high pressure or temperature. DFT can also misrank two forms, as r²SCAN puts rutile above anatase, and hcp Co above bcc.", "Without a U, r²SCAN can turn an insulating oxide or halide with moments into a metal.", "r²SCAN can give a metal moments that are too large, or that the real one lacks, and can choose the wrong order."], "caution": "The crystal's structure or ground state is in some doubt; see the notes after the results.", "structure": {"origin_choice": 2, "cell": {"a": 8.081}, "sites": [["Cu", "8a", 0.125, 0.125, 0.125], ["Al", "16d", 0.5, 0.5, 0.5], ["O", "32e", 0.2643, 0.2643, 0.2643]], "relaxed_in": "r²SCAN", "starting_structure": "a calculated one from the Materials Project"}, "ground_state": {"method": "r²SCAN", "program": "dft", "energy_above_hull_meV_per_atom": 74, "magnetic_order": "antiferromagnetic", "kind_of_order_is_decided_in_this_method": false}, "notes_on_the_results": {"notes": ["The anisotropy is not settled, since the spins' response to spin–orbit coupling could not be solved.", "The remaining notes are on the crystal's structure and ground state.", "Another structure of this formula, one from the Materials Project in space group Cm, lies 8 meV per atom below the crystal.", "The magnetic order is undecided, since the lowest states are too close to rank with confidence.", "A distortion to a lower symmetry strains the crystal by up to 1.9% and shifts atoms by up to 0.05 Å, which is averaged out in the structure that is given."]}, "run_times": {"this_calculation": ["r²SCAN single point with force-theorem magnetic anisotropy, stopped by an error (14 atoms, 7×7×7 k-mesh, spin-polarised): 54 s on 16 vCPUs (AMD EPYC)."]}}